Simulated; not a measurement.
{"formula": "KSi2BO6", "space_group": "P2_12_12_1", "property": "electronic permittivity and Born charges", "method": {"name": "HSE06 perturbation theory, with the ions held, on the structure from r²SCAN", "program": "dft", "known_error": "In our tests of HSE06 on 19 crystals without moments, the electronic permittivity was typically 2% from the measured one, and at worst 35% too low."}, "notes": ["The indices and the reflectance, at normal incidence, hold well below the gap and above the vibrations, and the polarisability is by Clausius and Mossotti's relation. A single permittivity is a mean over directions, and the single index and the reflectance follow from the mean electronic permittivity. The principal indices are listed lowest first, and the birefringence is their spread.", "Tensors have x along a and y in the plane of a and b, and a Born tensor is that of the atom at its site's listed position, with a row for each direction of the field. An element's sites are numbered in the structure's order.", "The structure's stability wasn't tested in HSE06.", "The remaining notes are on the crystal's structure and ground state.", "The gap in r²SCAN is typically 20 to 30% too narrow, by our tests."], "structure": {"cell": {"a": 4.705, "b": 9.96, "c": 10.445}, "sites": [["K", "4a", 0.2004, 0.0332, 0.3112], ["Si", "4a", 0.2134, 0.3915, 0.4349], ["Si", "4a", 0.2339, 0.3016, 0.9244], ["B", "4a", 0.2101, 0.2315, 0.6572], ["O", "4a", 0.0136, 0.3043, 0.3408], ["O", "4a", 0.0245, 0.8046, 0.472], ["O", "4a", 0.0454, 0.12, 0.6035], ["O", "4a", 0.1117, 0.255, 0.7891], ["O", "4a", 0.1234, 0.5502, 0.4197], ["O", "4a", 0.1663, 0.357, 0.5851]], "relaxed_in": "r²SCAN", "starting_structure": "a measured one from the Crystallography Open Database"}, "values": {"electronic_permittivity": 2.41, "refractive_index": 1.55, "principal_refractive_indices": [1.551, 1.552, 1.552], "birefringence": 0.001, "reflectance_below_the_gap": 0.047, "electronic_polarisability_Å3_per_formula_unit": 9.33, "electronic_permittivity_tensor": [[2.41, 0, 0], [0, 2.41, 0], [0, 0, 2.41]], "born_charges_e": [{"site": "K", "mean": 1.21, "tensor": [[1.16, 0.03, 0.01], [0.01, 1.28, 0.1], [0.01, 0.11, 1.2]]}, {"site": "Si1", "mean": 3.2, "tensor": [[3.29, 0.23, 0.15], [-0.19, 3.37, -0.17], [-0.08, -0.09, 2.92]]}, {"site": "Si2", "mean": 3.32, "tensor": [[3.26, -0.27, -0.17], [0.29, 3.3, -0.12], [0.2, -0.01, 3.39]]}, {"site": "B", "mean": 2.57, "tensor": [[2.6, 0.19, 0.22], [-0.16, 2.31, 0.08], [-0.19, -0.07, 2.79]]}, {"site": "O1", "mean": -1.7, "tensor": [[-2.31, -0.49, -0.37], [-0.48, -1.41, -0.21], [-0.36, -0.18, -1.37]]}, {"site": "O2", "mean": -1.72, "tensor": [[-2.1, 0.42, 0.71], [0.43, -1.44, -0.25], [0.69, -0.23, -1.63]]}, {"site": "O3", "mean": -1.69, "tensor": [[-2.19, -0.5, -0.45], [-0.5, -1.59, -0.2], [-0.42, -0.18, -1.3]]}, {"site": "O4", "mean": -1.72, "tensor": [[-1.2, 0.02, 0], [0, -1.2, -0.37], [0, -0.4, -2.76]]}, {"site": "O5", "mean": -1.75, "tensor": [[-1.24, -0.1, -0.06], [-0.13, -2.87, 0.06], [-0.02, 0.11, -1.13]]}, {"site": "O6", "mean": -1.71, "tensor": [[-1.28, 0.01, -0.02], [0.09, -1.75, 0.6], [0.07, 0.58, -2.1]]}]}, "measured": ["Measured: refractive index 1.564 (at 589 nm, greatest principal value, immersion).", "Measured: refractive index 1.561 (at 589 nm, least principal value, immersion)."], "ground_state": {"method": "r²SCAN", "program": "dft", "energy_above_hull_meV_per_atom": 0, "magnetic_order": "none"}, "run_times": {"this_property": ["HSE06 single point (40 atoms, 6 k-points): 16 s on 16 vCPUs (AMD EPYC).", "HSE06 DFPT permittivity and Born charges with their ground state (40 atoms, 6 k-points, further k-points of its own for the field's response): 5.0 min on 16 vCPUs (Intel Xeon).", "Together these used 84 vCPU-minutes."]}}